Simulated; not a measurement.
{"formula": "Hf5Zr5Ga6", "space_group": "Amm2", "property": "orbital make-up of the electronic states", "method": {"name": "r²SCAN, with Löwdin's projections of the states", "program": "our DFT code", "known_error": "In our tests on 61 crystals, our DFT code and VASP agreed within 0.05 eV on a centre and 1 point on a share nine times in ten, but another choice of orbitals often changes a share by 10 to 60% of itself, and typically moves a centre by 0.1 eV, or by 0.3 for an early metal's d and 0.7 for a metal's p."}, "notes": ["Our DFT code projects the states on free atoms' orbitals, made orthogonal by Löwdin's method, and our own script averages over energy, so counts and shares are approximate.", "A shell's centre is the mean energy of the middle 80% of its filled states, over all its element's atoms, and its marks are the means around their 10% and 90% points. Its count includes its share of the bonds, so a formally empty shell has one too.", "Energies are from the Fermi level, and states are counted down to −17 eV. A shell may have gaps between its marks, so its centre is a mean and needn't be a level. Weight in a distant band can pull a mark far out, and the centre too.", "Densities of states are of both spins, and are converged to about 5%, except beside narrow peaks and in dips. Those at the Fermi level are averaged over about 0.1 eV, so beside a steep edge they take in its tail.", "The rest of the states lies in shells that aren't named, such as most elements' outer s, or in no orbital, as between the atoms. Most metals' empty p shells aren't projected on, so their neighbours' counts and shares take in part of that weight.", "These states are calculated without spin–orbit coupling, which would split Hf 5d."], "caution": "The crystal's structure or ground state is in some doubt; see the notes after the results.", "values": {"filled_shells": {"Hf 5d": {"electrons_per_atom": 3.0, "centre_eV": -1.71, "lower_mark_eV": -5.3, "upper_mark_eV": -0.3}, "Zr 4d": {"electrons_per_atom": 2.9, "centre_eV": -1.29, "lower_mark_eV": -4.4, "upper_mark_eV": -0.3}, "Ga 4s": {"electrons_per_atom": 1.1, "centre_eV": -6.41, "lower_mark_eV": -7.9, "upper_mark_eV": -3.4}, "Ga 4p": {"electrons_per_atom": 2.5, "centre_eV": -1.94, "lower_mark_eV": -4.7, "upper_mark_eV": -0.5}}, "states_at_the_fermi_level_per_eV_per_atom": 0.71, "mean_states_per_eV_per_atom_in_ranges_from_the_fermi_level": {"−1.5 to 0 eV": 1.11, "−0.3 to 0 eV": 0.84, "0 to 0.3 eV": 0.53, "0 to 1.5 eV": 0.66}, "shares_at_the_fermi_level_percent": {"Zr 4d": 46, "Hf 5d": 44, "Ga 4p": 7, "the rest": 3}, "states_at_the_fermi_level_per_eV_per_atom_of_its_element": {"Hf 5d": 0.99, "Zr 4d": 1.03, "Ga 4s": 0.006, "Ga 4p": 0.13}}, "structure": {"cell": {"a": 5.729, "b": 13.869, "c": 8.043}, "sites": [["Hf", "2a", 0, 0, 0], ["Hf", "8f", 0.2499, 0.167, 0.2535], ["Zr", "2b", 0.5, 0, 0.5075], ["Zr", "4d", 0, 0.1213, 0.6322], ["Zr", "4e", 0.5, 0.1212, 0.8751], ["Ga", "2a", 0, 0, 0.3596], ["Ga", "2b", 0.5, 0, 0.1468], ["Ga", "4d", 0, 0.196, 0.9506], ["Ga", "4e", 0.5, 0.1967, 0.5566]], "relaxed_in": "r²SCAN", "starting_structure": "a calculated one from the Materials Project"}, "ground_state": {"method": "r²SCAN", "program": "our DFT code", "energy_above_hull_meV_per_atom": 0, "magnetic_order": "ferromagnetic", "kind_of_order_is_decided_in_this_method": false}, "notes_on_the_results": {"notes": ["Within 1.5 eV of the Fermi level the density of states, per eV and atom and averaged over about 0.1 eV, is highest (1.62) at −0.90 eV. It stays above half of that from −1.48 to −0.12 eV. Within 1.5 eV of the Fermi level it is lowest (0.36) at +0.40 eV.", "The remaining notes are on the crystal's structure and ground state.", "The magnetic order is undecided, since a rougher run with opposed spins, which are slight within the atomic spheres, ended near or below parallel spins and wasn't followed up. DFT often gives a metal weak moments that the real one lacks, so this one's may not be real."]}, "run_times": {"this_property": ["Our DFT code, r²SCAN single point with density of states, 2 runs (16 atoms, 1,200-point k-mesh for the density of states, spin-polarised): 6.2 min (150 k-points) and 8.4 min (640 k-points) on 16 vCPUs (AMD EPYC)."]}}